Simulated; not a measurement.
{"material": "amorphous Sc₀.₈Ho₀.₂O₁.₀₉N₀.₂₇ on monolayer WSe₂", "family": "amorphous insulators on monolayer channels", "design": {"channel": "WSe2", "host": "Sc", "guest": "Ho", "share": 0.2, "nitrogen": 0.2}, "what": "one periodic stack of amorphous Sc₀.₈Ho₀.₂O₁.₀₉N₀.₂₇ and monolayer WSe₂, with two interfaces", "formula": "Ho11Sc43W12H8N16O61Se24", "method": "A stack is periodic, with one perfect trigonal prismatic sheet of 12 formula units between the two faces of a film of the insulator. The film was melted and quenched alone by the learned potential PET-MAD, with every mass set to 25 u, and four hydrogens on each face, which extra anions balance (two H₂O in an oxide). Restraints kept it within 21 Å, the anions apart, and each hydrogen on an anion near its face. That potential, with D3's dispersion, laid the sheet on the film and set the stack's height. Then r²SCAN+rVV10 relaxed its atoms for up to about eight steps at Γ, and r²SCAN at one other k-point lined up the sheet and the film's middle by the potentials at their atoms. The insulator's edges are medians over 6 cells of the glass alone, which PET-MAD quenched and r²SCAN relaxed. They are from PBE0 with 1/ε∞ of exact exchange, in one snapshot of PET-MAD's zero-point and 300 K vibrations. The sheet is cut from the 2H crystal, as r²SCAN+rVV10 relaxes that. Its edges are the free sheet's in HSE06, each moved as spin–orbit coupling moves r²SCAN's. The code is our DFT code, but for the crystal, the spin–orbit shifts and the glass's ε∞, which are VASP's.", "check_against_measurements": {"summary": "This method failed its check, against 20 barriers for holes by photoemission on MoS₂ and WS₂ of one or more layers. A change of insulator was 1.31 eV off (root mean square), where 0.5 was allowed and predicting no change gives 1.28. The values were 1.0 eV off, and the worst, one each of TiO₂ and ZnO, 2.5 eV. Three changes of channel on silica were 0.95 eV off, against 0.57. Six conduction edges by internal photoemission were from 0.4 eV too low to 1.4 eV too high. These figures are from before hydrogen was tethered to the anions in the melt. The channel's gap, which the barrier for electrons subtracts, is unchecked, as are the density, the permittivity and the bonds.", "properties": {}}, "known_limit": "Where our DFT code holds a lanthanide's 4f shell in the core, it uses pslibrary's PAW files with an added f projector. That projector was set by agreement with VASP, so a repeat in VASP isn't wholly independent.", "caveats": ["The barriers rest on the dipoles of the film's faces, which the potential and the assumed amount of hydrogen set, and the standard errors leave that out. The potential feels no long-range field, and nothing keeps a film unpolarised. So a stack's barriers are for the film's middle, between faces whose own can differ by 2 eV. An insulator that is grown on a sheet may meet it quite differently, and its screening of the sheet's gap isn't included.", "A stack has a gap if r²SCAN gives it over 0.3 eV at its one k-point. The others are averaged in, and the mean is unsound if they are the majority.", "The learned potential treated Ho as Y. DFT has Ho with its 4f shell in the core, so the edges leave out any 4f levels.", "By our own rule, a cell is partly crystallised if its cations' strongest Bragg peak is over half a perfect crystal's. Glassy ones have 0.15 to 0.4 of it, and some lie between.", "The hybrid's gaps of these glasses can miss those of real films by about 2 eV either way. Silica's is 9.9 eV against a measured 8.9 (Afanas'ev and Stesmans, 2000).", "The quick quench leaves defects in some films, such as molecules of water, or silicon with under four anions."], "this_stack": {"electron_barrier_ev": 2.489, "hole_barrier_ev": 0.196, "r2scan_gap_at_one_k_point_ev": 0.929}, "mean_of_all_stacks": {"electron_barrier_ev": 2.282, "hole_barrier_ev": 0.401, "percent_with_a_gap": 100.0}, "partly_crystallised": false, "strongest_bragg_peak_of_the_cations": 0.315, "closest_pair_across_without_hydrogen": {"atoms": "Se–O", "angstrom": 2.87}, "hydrogens_on_no_anion": 0, "oxygens_with_two_or_more_hydrogens": 0, "quench_ps": 14.7, "structure_from_learned_potential": {"lattice_angstrom": [[11.424, 0.0, 0.0], [-5.712, 9.894, 0.0], [0.0, 0.0, 23.87]], "sites_fractional": [["W", 0.1703, 0.6976, 0.0476], ["Se", 0.8371, 0.3624, 0.9797], ["Se", 0.8374, 0.3647, 0.1191], ["W", 0.334, 0.0283, 0.0466], ["Se", 0.0036, 0.698, 0.978], ["Se", 0.0047, 0.6982, 0.1182], ["W", 0.1699, 0.1972, 0.0475], ["Se", 0.8376, 0.8691, 0.9803], ["Se", 0.8367, 0.8641, 0.1184], ["W", 0.3372, 0.531, 0.0469], ["Se", 0.0021, 0.1975, 0.979], ["Se", 0.0058, 0.1982, 0.119], ["W", 0.5028, 0.864, 0.0478], ["Se", 0.1686, 0.5293, 0.9782], ["Se", 0.1724, 0.5322, 0.1172], ["W", 0.5014, 0.3641, 0.0463], ["Se", 0.168, 0.0295, 0.9772], ["Se", 0.1702, 0.0308, 0.1173], ["W", 0.6697, 0.7004, 0.0474], ["Se", 0.3354, 0.3636, 0.9769], ["Se", 0.336, 0.3644, 0.1166], ["W", 0.8369, 0.0327, 0.0498], ["Se", 0.5039, 0.6986, 0.9772], ["Se", 0.5026, 0.6969, 0.1171], ["W", 0.6714, 0.1974, 0.0489], ["Se", 0.3367, 0.8628, 0.9773], ["Se", 0.3359, 0.8641, 0.1169], ["W", 0.8391, 0.5309, 0.0482], ["Se", 0.505, 0.1972, 0.9778], ["Se", 0.5001, 0.1952, 0.1154], ["W", 0.0034, 0.8646, 0.0484], ["Se", 0.6718, 0.5318, 0.9781], ["Se", 0.6705, 0.5332, 0.1148], ["W", 0.0037, 0.3638, 0.0491], ["Se", 0.6712, 0.0318, 0.9791], ["Se", 0.6682, 0.0298, 0.1186], ["Sc", 0.6045, 0.2263, 0.3494], ["O", 0.413, 0.8909, 0.4884], ["O", 0.678, 0.5118, 0.5443], ["Ho", 0.0306, 0.4452, 0.5154], ["O", 0.0572, 0.126, 0.5436], ["Sc", 0.2607, 0.2549, 0.5196], ["O", 0.2764, 0.9777, 0.2384], ["O", 0.6157, 0.6618, 0.3086], ["Sc", 0.7534, 0.8291, 0.8025], ["O", 0.0377, 0.3503, 0.7189], ["Sc", 0.5536, 0.5291, 0.6016], ["O", 0.2587, 0.4705, 0.3496], ["Sc", 0.7063, 0.737, 0.4205], ["Sc", 0.0975, 0.9668, 0.5172], ["Sc", 0.1237, 0.772, 0.7486], ["O", 0.6262, 0.8814, 0.8445], ["O", 0.815, 0.6278, 0.4393], ["O", 0.3459, 0.7114, 0.4132], ["O", 0.4443, 0.8153, 0.7322], ["Sc", 0.9828, 0.4251, 0.7877], ["O", 0.8873, 0.4762, 0.7229], ["Sc", 0.2983, 0.5138, 0.6015], ["O", 0.5193, 0.5552, 0.4337], ["Sc", 0.2152, 0.7439, 0.4671], ["N", 0.496, 0.8415, 0.2433], ["Sc", 0.8013, 0.6699, 0.2958], ["Sc", 0.6882, 0.8333, 0.5575], ["Ho", 0.4626, 0.4598, 0.3412], ["Sc", 0.9912, 0.4448, 0.6594], ["O", 0.6439, 0.4074, 0.7763], ["Sc", 0.691, 0.3053, 0.7106], ["Sc", 0.2828, 0.1429, 0.2775], ["O", 0.8846, 0.2229, 0.5412], ["O", 0.8105, 0.7554, 0.8713], ["Sc", 0.7307, 0.3903, 0.5898], ["O", 0.2047, 0.389, 0.4748], ["Ho", 0.1765, 0.3436, 0.2706], ["Ho", 0.6033, 0.4183, 0.4573], ["O", 0.0723, 0.5654, 0.424], ["N", 0.672, 0.6717, 0.7461], ["O", 0.7901, 0.2751, 0.6439], ["N", 0.9633, 0.6422, 0.3305], ["O", 0.2624, 0.9501, 0.7019], ["Sc", 0.8676, 0.4893, 0.3958], ["N", 0.2344, 0.635, 0.5329], ["Sc", 0.0053, 0.1872, 0.609], ["N", 0.0902, 0.0841, 0.4419], ["O", 0.399, 0.241, 0.4662], ["Sc", 0.5928, 0.7597, 0.6899], ["Sc", 0.629, 0.8468, 0.3106], ["Sc", 0.9709, 0.9955, 0.2943], ["O", 0.0305, 0.2862, 0.8245], ["Ho", 0.0095, 0.8179, 0.4035], ["Ho", 0.572, 0.3685, 0.217], ["Sc", 0.9058, 0.058, 0.4861], ["Ho", 0.4182, 0.0758, 0.5149], ["O", 0.0945, 0.3954, 0.6022], ["O", 0.3295, 0.8947, 0.5947], ["O", 0.0163, 0.2069, 0.3297], ["O", 0.9784, 0.7545, 0.6864], ["N", 0.418, 0.5687, 0.6804], ["O", 0.4009, 0.106, 0.3368], ["O", 0.6774, 0.9908, 0.5164], ["O", 0.9794, 0.8415, 0.5839], ["O", 0.5064, 0.1199, 0.8261], ["Ho", 0.1082, 0.7486, 0.6041], ["O", 0.5329, 0.1009, 0.7109], ["Sc", 0.7409, 0.1956, 0.4795], ["O", 0.2282, 0.9377, 0.4469], ["O", 0.937, 0.5284, 0.5875], ["Sc", 0.1936, 0.6068, 0.3492], ["N", 0.349, 0.3673, 0.591], ["Sc", 0.8185, 0.6131, 0.7336], ["O", 0.797, 0.9994, 0.2865], ["O", 0.7613, 0.2379, 0.7831], ["Ho", 0.2728, 0.1627, 0.6483], ["Sc", 0.42, 0.9654, 0.2831], ["Sc", 0.2886, 0.62, 0.7265], ["O", 0.5746, 0.1332, 0.4326], ["O", 0.0508, 0.752, 0.5042], ["N", 0.4897, 0.6582, 0.5483], ["O", 0.6224, 0.1994, 0.5534], ["O", 0.9548, 0.7074, 0.7956], ["O", 0.872, 0.4405, 0.8567], ["Sc", 0.5093, 0.9213, 0.414], ["O", 0.1275, 0.9642, 0.3339], ["O", 0.9576, 0.9729, 0.8078], ["N", 0.8232, 0.3268, 0.3371], ["O", 0.77, 0.5161, 0.2419], ["O", 0.1516, 0.6135, 0.7817], ["Sc", 0.9081, 0.4721, 0.2763], ["Sc", 0.274, 0.105, 0.4011], ["O", 0.2681, 0.2491, 0.3552], ["O", 0.8511, 0.8283, 0.3598], ["O", 0.1793, 0.6507, 0.6688], ["Sc", 0.8553, 0.6866, 0.5228], ["N", 0.3978, 0.3504, 0.2561], ["Sc", 0.9164, 0.891, 0.651], ["O", 0.7072, 0.7365, 0.627], ["O", 0.8136, 0.3952, 0.4756], ["Ho", 0.9772, 0.138, 0.7514], ["O", 0.1983, 0.9269, 0.8091], ["Sc", 0.1261, 0.2645, 0.401], ["O", 0.7549, 0.9657, 0.7414], ["O", 0.5889, 0.0156, 0.3369], ["N", 0.631, 0.4116, 0.3671], ["O", 0.9415, 0.8254, 0.2525], ["Sc", 0.3585, 0.0836, 0.7687], ["O", 0.8281, 0.0057, 0.61], ["O", 0.5608, 0.9017, 0.6244], ["O", 0.1159, 0.1325, 0.2458], ["O", 0.2672, 0.7955, 0.316], ["Sc", 0.8248, 0.1503, 0.345], ["N", 0.2608, 0.0863, 0.5608], ["N", 0.1041, 0.5044, 0.2633], ["Sc", 0.1151, 0.8243, 0.2782], ["O", 0.3657, 0.2475, 0.7347], ["Ho", 0.607, 0.0151, 0.7811], ["O", 0.8792, 0.1731, 0.4281], ["N", 0.0588, 0.0941, 0.6724], ["Sc", 0.6701, 0.3035, 0.8352], ["Sc", 0.7114, 0.094, 0.5942], ["O", 0.5796, 0.1877, 0.2524], ["Sc", 0.0198, 0.8646, 0.8455], ["Sc", 0.4202, 0.8008, 0.5569], ["N", 0.8201, 0.8398, 0.4934], ["O", 0.6313, 0.8532, 0.3982], ["N", 0.63, 0.4263, 0.6595], ["Sc", 0.5165, 0.4513, 0.7255], ["Sc", 0.4154, 0.9264, 0.6704], ["Sc", 0.3689, 0.5809, 0.4694], ["H", 0.6495, 0.176, 0.2353], ["H", 0.421, 0.7501, 0.2297], ["H", 0.1554, 0.5719, 0.2318], ["H", 0.562, 0.8813, 0.2106], ["H", 0.7658, 0.6576, 0.8761], ["H", 0.9109, 0.5271, 0.875], ["H", 0.0175, 0.2617, 0.8635], ["H", 0.5911, 0.8486, 0.8813]]}, "structure_after_r2scan": {"lattice_angstrom": [[11.424, 0.0, 0.0], [-5.712, 9.894, 0.0], [0.0, 0.0, 23.87]], "sites_fractional": [["W", 0.1003, 0.6785, 0.0454], ["Se", 0.764, 0.3432, 0.9755], ["Se", 0.767, 0.3455, 0.1152], ["W", 0.2652, 0.0108, 0.0462], ["Se", 0.9348, 0.6796, 0.9758], ["Se", 0.9335, 0.6784, 0.1159], ["W", 0.0997, 0.1782, 0.0458], ["Se", 0.7662, 0.8486, 0.9767], ["Se", 0.7666, 0.8463, 0.117], ["W", 0.2653, 0.5109, 0.0449], ["Se", 0.9322, 0.1774, 0.9759], ["Se", 0.9347, 0.1802, 0.1162], ["W", 0.4322, 0.8458, 0.0458], ["Se", 0.0994, 0.5118, 0.9746], ["Se", 0.0997, 0.5116, 0.1151], ["W", 0.4313, 0.345, 0.0456], ["Se", 0.0986, 0.01, 0.9757], ["Se", 0.0985, 0.011, 0.1165], ["W", 0.6004, 0.6816, 0.0457], ["Se", 0.2657, 0.3443, 0.9751], ["Se", 0.2652, 0.3452, 0.116], ["W", 0.7662, 0.013, 0.0469], ["Se", 0.4332, 0.6797, 0.9755], ["Se", 0.431, 0.6777, 0.1151], ["W", 0.598, 0.1784, 0.0459], ["Se", 0.2664, 0.8459, 0.9754], ["Se", 0.2655, 0.8443, 0.1162], ["W", 0.7677, 0.5126, 0.045], ["Se", 0.4315, 0.1781, 0.9758], ["Se", 0.4313, 0.1786, 0.1162], ["W", 0.9317, 0.8447, 0.0461], ["Se", 0.5996, 0.5133, 0.9757], ["Se", 0.6002, 0.5139, 0.1143], ["W", 0.9336, 0.3454, 0.045], ["Se", 0.5998, 0.0128, 0.9761], ["Se", 0.5984, 0.0128, 0.116], ["Sc", 0.6203, 0.228, 0.3515], ["O", 0.4328, 0.8956, 0.4901], ["O", 0.6965, 0.5159, 0.5452], ["Ho", 0.0502, 0.4496, 0.5166], ["O", 0.0765, 0.1316, 0.5452], ["Sc", 0.2807, 0.2592, 0.5217], ["O", 0.2945, 0.9833, 0.2381], ["O", 0.6352, 0.6661, 0.311], ["Sc", 0.7665, 0.8348, 0.8035], ["O", 0.0539, 0.3541, 0.7195], ["Sc", 0.5743, 0.535, 0.6024], ["O", 0.2817, 0.478, 0.3527], ["Sc", 0.7285, 0.7427, 0.4214], ["Sc", 0.1157, 0.9711, 0.5182], ["Sc", 0.139, 0.7763, 0.7479], ["O", 0.6374, 0.886, 0.8455], ["O", 0.834, 0.6325, 0.4396], ["O", 0.3659, 0.7187, 0.4137], ["O", 0.462, 0.823, 0.7334], ["Sc", 0.0018, 0.4289, 0.7883], ["O", 0.9067, 0.482, 0.7242], ["Sc", 0.3179, 0.5166, 0.6026], ["O", 0.5397, 0.5587, 0.434], ["Sc", 0.234, 0.7505, 0.468], ["N", 0.5124, 0.8408, 0.2432], ["Sc", 0.8203, 0.675, 0.2966], ["Sc", 0.7044, 0.8378, 0.5578], ["Ho", 0.4852, 0.4638, 0.3424], ["Sc", 0.01, 0.4519, 0.6602], ["O", 0.6618, 0.4127, 0.7765], ["Sc", 0.7095, 0.3101, 0.7104], ["Sc", 0.3019, 0.1481, 0.2779], ["O", 0.9028, 0.2284, 0.543], ["O", 0.8268, 0.7618, 0.8735], ["Sc", 0.7514, 0.3948, 0.5891], ["O", 0.2239, 0.3964, 0.4778], ["Ho", 0.1976, 0.3475, 0.2763], ["Ho", 0.6207, 0.4236, 0.4589], ["O", 0.0913, 0.5695, 0.4254], ["N", 0.6879, 0.677, 0.7482], ["O", 0.809, 0.281, 0.6444], ["N", 0.984, 0.648, 0.3319], ["O", 0.2812, 0.9578, 0.7032], ["Sc", 0.8845, 0.4931, 0.398], ["N", 0.2466, 0.6447, 0.5366], ["Sc", 0.0233, 0.1932, 0.6101], ["N", 0.1121, 0.0919, 0.4432], ["O", 0.4194, 0.2466, 0.4669], ["Sc", 0.6113, 0.768, 0.6905], ["Sc", 0.6464, 0.851, 0.3121], ["Sc", 0.9903, 0.0008, 0.2953], ["O", 0.0462, 0.2866, 0.8252], ["Ho", 0.03, 0.8209, 0.4042], ["Ho", 0.5951, 0.3675, 0.2181], ["Sc", 0.9243, 0.0639, 0.4885], ["Ho", 0.4364, 0.0803, 0.5147], ["O", 0.1137, 0.4019, 0.6032], ["O", 0.3484, 0.9025, 0.5954], ["O", 0.0353, 0.2096, 0.3318], ["O", 0.9948, 0.7607, 0.6883], ["N", 0.4372, 0.5761, 0.681], ["O", 0.4187, 0.1099, 0.3364], ["O", 0.6977, 0.9971, 0.516], ["O", 0.0005, 0.8418, 0.5844], ["O", 0.5276, 0.1285, 0.8277], ["Ho", 0.1304, 0.7493, 0.6013], ["O", 0.5511, 0.1069, 0.7124], ["Sc", 0.7601, 0.201, 0.481], ["O", 0.2509, 0.9448, 0.447], ["O", 0.9566, 0.533, 0.5871], ["Sc", 0.2132, 0.6125, 0.3517], ["N", 0.3677, 0.3692, 0.5939], ["Sc", 0.8326, 0.6164, 0.7321], ["O", 0.8151, 0.0025, 0.2879], ["O", 0.7811, 0.2413, 0.7834], ["Ho", 0.2881, 0.1653, 0.6497], ["Sc", 0.4384, 0.9689, 0.283], ["Sc", 0.3075, 0.6283, 0.7273], ["O", 0.5942, 0.1373, 0.4332], ["O", 0.0693, 0.7586, 0.5022], ["N", 0.5049, 0.6604, 0.5481], ["O", 0.6394, 0.2027, 0.5537], ["O", 0.9683, 0.707, 0.7977], ["O", 0.8923, 0.4653, 0.8536], ["Sc", 0.5312, 0.9264, 0.4164], ["O", 0.146, 0.9693, 0.3349], ["O", 0.9705, 0.9787, 0.8073], ["N", 0.8408, 0.3306, 0.3378], ["O", 0.7894, 0.5188, 0.242], ["O", 0.1693, 0.618, 0.7826], ["Sc", 0.9291, 0.4778, 0.2782], ["Sc", 0.2913, 0.1111, 0.402], ["O", 0.2863, 0.2557, 0.3541], ["O", 0.8733, 0.8329, 0.3607], ["O", 0.1956, 0.6598, 0.6709], ["Sc", 0.8749, 0.6903, 0.5236], ["N", 0.4232, 0.357, 0.2554], ["Sc", 0.9356, 0.8945, 0.6499], ["O", 0.725, 0.7418, 0.6278], ["O", 0.8315, 0.4009, 0.4778], ["Ho", 0.9866, 0.14, 0.7507], ["O", 0.2136, 0.9329, 0.8094], ["Sc", 0.1433, 0.2688, 0.4038], ["O", 0.7673, 0.9696, 0.7424], ["O", 0.6046, 0.0167, 0.3377], ["N", 0.6495, 0.4145, 0.3689], ["O", 0.9607, 0.8298, 0.2528], ["Sc", 0.3773, 0.0905, 0.7696], ["O", 0.8459, 0.0103, 0.6096], ["O", 0.5792, 0.9058, 0.6254], ["O", 0.1353, 0.1404, 0.2464], ["O", 0.285, 0.798, 0.3148], ["Sc", 0.8444, 0.1548, 0.3469], ["N", 0.2794, 0.0908, 0.5615], ["N", 0.122, 0.5025, 0.2637], ["Sc", 0.1341, 0.8296, 0.2796], ["O", 0.3858, 0.253, 0.7341], ["Ho", 0.6215, 0.0209, 0.7817], ["O", 0.9018, 0.1819, 0.4299], ["N", 0.0751, 0.0979, 0.6736], ["Sc", 0.6944, 0.3131, 0.8342], ["Sc", 0.7295, 0.0986, 0.595], ["O", 0.599, 0.1874, 0.251], ["Sc", 0.0347, 0.8714, 0.8438], ["Sc", 0.4357, 0.8049, 0.5586], ["N", 0.8401, 0.8451, 0.4952], ["O", 0.6543, 0.86, 0.3994], ["N", 0.654, 0.4366, 0.6611], ["Sc", 0.5328, 0.456, 0.7255], ["Sc", 0.4326, 0.933, 0.6711], ["Sc", 0.3899, 0.5854, 0.4688], ["H", 0.6777, 0.1808, 0.2414], ["H", 0.4359, 0.7481, 0.232], ["H", 0.179, 0.5749, 0.2345], ["H", 0.5786, 0.8727, 0.2105], ["H", 0.7896, 0.6655, 0.8702], ["H", 0.9215, 0.5589, 0.8422], ["H", 0.0272, 0.2558, 0.8634], ["H", 0.5834, 0.8394, 0.8776]]}, "definitions": "The barrier for holes is the channel's valence edge less the insulator's, and that for electrons is the insulator's conduction edge less the channel's. By our own rule, the glass's valence edge passes over one filled level for every 20 anions, which in oxides usually puts it 0.2 to 0.7 eV under the highest, and with nitrogen can put it further. Its conduction edge passes over up to as many empty levels that are spread over fewer than ten atoms.", "run_times": ["r²SCAN and HSE06 on the channel in our DFT code, 2 runs (3 to 12 atoms): 24 to 45 s each on 16 vCPUs (AMD EPYC, Intel Xeon).", "melt, quench and vibrations of the glass with PET-MAD, 6 runs (106 atoms): 2,029 to 2,406 s each on 4 vCPUs (AMD EPYC).", "r²SCAN relaxation of the glass in our DFT code, 6 runs (106 atoms): 216 to 1,196 s each on 16 vCPUs (AMD EPYC, Intel Xeon).", "levels of the glass in our DFT code, once with HSE06 and twice with dielectric-dependent PBE0, 6 runs (106 atoms): 260 to 444 s each on 16 vCPUs (AMD EPYC).", "melt and quench of the film with PET-MAD, 16 runs (139 atoms): 805 to 3,148 s each on 4 vCPUs (AMD EPYC, Intel Xeon).", "relaxation of the sheet on the film with PET-MAD and D3, 16 runs (175 atoms): 411 to 931 s each on 4 vCPUs (AMD EPYC).", "r²SCAN+rVV10 relaxation of the stack in our DFT code, 16 runs (175 atoms): 119 to 485 s each on 16 vCPUs (AMD EPYC, Intel Xeon)."]}